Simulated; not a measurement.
{"material": "amorphous GeO₂ on SiGe", "family": "amorphous insulators on silicon, germanium and other cubic channels", "design": {"channel": "SiGe", "host": "Ge", "guest": null, "share": 0.4, "nitrogen": 0}, "what": "one periodic stack of amorphous GeO₂ and SiGe(001), with two interfaces", "formula": "Ge88O104Si44", "method": "A stack is periodic, with two abrupt interfaces on SiGe(001), and has no native oxide, interlayer, hydrogen or fixed charge. The insulator has just enough extra anions to take the electrons of the faces' cut bonds. The channel is an unstrained, ordered cell of eight atoms, and not a random alloy. The insulator was melted and quenched between the faces by the learned potential PET-MAD, with every mass set to 25 u, under restraints that keep the channel whole, its back bonds free of anions, the anions apart and the film unpolarised. Then r²SCAN relaxed it for up to about eight steps at one k-point, with the channel's inner planes held, and lined up the two sides by the potentials at their atoms. The insulator's edges are medians over 6 cells of the glass alone, which PET-MAD quenched and r²SCAN relaxed. They are from PBE0 with 1/ε∞ of exact exchange, in one snapshot of PET-MAD's zero-point and 300 K vibrations. The channel's edges are HSE06's at r²SCAN's lattice, with the valence edge raised as spin–orbit coupling raises r²SCAN's. The code is our DFT code, but for the channel's lattice and spin–orbit shift and the glass's ε∞, which are VASP's.", "check_against_measurements": {"summary": "This method failed its check, against internal photoemission from one group on 12 channels and photoemission from seven groups on silicon. Between channels, a change in the insulator's conduction edge over the channel's valence edge was 0.68 eV off (root mean square), where 0.5 was allowed and predicting no change gives 0.70. A change of insulator was 0.69 eV off for electrons, against 0.64, and 0.87 for holes, against 0.92. Without silica, both were about twice as far off as predicting no change. Against internal photoemission, the conduction edges of insulators other than silica lay 0.5 eV too low on silicon, on average, and 0.5 eV too high on germanium. Barriers for holes were 0.7 eV too high on average, and Al₂O₃'s and HfO₂'s on silicon 0.9 to 2.3 eV too high. Nine of the alloy channels weren't compared, SiGe among them. The channel's gap, which the barrier for electrons subtracts, is unchecked, as are the density, the permittivity and the bonds.", "properties": {}}, "caveats": ["The potential feels no long-range field, and it sets where the ions near the interface end up, and so the interface's dipole. Melting eight pairs again in r²SCAN moved their mean barriers by up to 0.7 eV, and the standard errors leave that out.", "A stack has a gap if r²SCAN gives it over 0.3 eV at its one k-point. The others are averaged in, and the mean is unsound if they are the majority.", "By our own rule, a cell is partly crystallised if its cations' strongest Bragg peak is over half a perfect crystal's. Glassy ones have 0.15 to 0.4 of it, and some lie between.", "The hybrid's gaps of these glasses can miss those of real films by about 2 eV either way. Silica's is 9.9 eV against a measured 8.9 (Afanas'ev and Stesmans, 2000)."], "this_stack": {"electron_barrier_ev": 1.774, "hole_barrier_ev": 3.99, "r2scan_gap_at_one_k_point_ev": 0.62}, "mean_of_all_stacks": {"electron_barrier_ev": null, "hole_barrier_ev": null, "percent_with_a_gap": 40.0}, "partly_crystallised": false, "strongest_bragg_peak_of_the_cations": 0.223, "mean_atom_of_the_channel_faces": {"bonds_to_insulator_anions": 2.188, "bonds_to_insulator_cations": 0.0, "bonds_along_the_face": 0.0, "share_with_under_four_bonds": 0.0}, "largest_force_left_ev_angstrom": 0.286, "quench_ps": 14.1, "structure_from_learned_potential": {"lattice_angstrom": [[11.106, 0.0, 0.0], [0.0, 11.106, 0.0], [0.0, 0.0, 35.715]], "sites_fractional": [["Si", 0.9535, 0.0094, 0.4125], ["Ge", 0.2781, 0.2651, 0.3768], ["Si", 0.9904, 0.4725, 0.3863], ["Ge", 0.2421, 0.7786, 0.3887], ["Si", 0.4677, 0.9786, 0.3933], ["Ge", 0.7589, 0.2836, 0.388], ["Si", 0.4803, 0.477, 0.3861], ["Ge", 0.7792, 0.7771, 0.3879], ["Si", 0.1204, 0.3724, 0.3455], ["Ge", 0.3946, 0.1156, 0.3451], ["Si", 0.1074, 0.8927, 0.3488], ["Ge", 0.3746, 0.6333, 0.353], ["Si", 0.6208, 0.3839, 0.3457], ["Ge", 0.8876, 0.1212, 0.3554], ["Si", 0.6195, 0.8809, 0.3535], ["Ge", 0.891, 0.6286, 0.3504], ["Si", 0.9992, 0.2435, 0.3107], ["Ge", 0.2466, 0.0007, 0.3105], ["Si", 0.008, 0.7538, 0.3104], ["Ge", 0.2494, 0.5069, 0.3116], ["Si", 0.5089, 0.251, 0.3087], ["Ge", 0.7479, 0.0046, 0.3141], ["Si", 0.5048, 0.7515, 0.313], ["Ge", 0.7531, 0.51, 0.311], ["Si", 0.1223, 0.125, 0.2721], ["Ge", 0.3778, 0.375, 0.2721], ["Si", 0.1223, 0.625, 0.2721], ["Ge", 0.3778, 0.875, 0.2721], ["Si", 0.6223, 0.125, 0.2721], ["Ge", 0.8778, 0.375, 0.2721], ["Si", 0.6223, 0.625, 0.2721], ["Ge", 0.8778, 0.875, 0.2721], ["Si", 0.0027, 0.0, 0.2332], ["Ge", 0.2472, 0.25, 0.2332], ["Si", 0.0027, 0.5, 0.2332], ["Ge", 0.2472, 0.75, 0.2332], ["Si", 0.5027, 0.0, 0.2332], ["Ge", 0.7472, 0.25, 0.2332], ["Si", 0.5027, 0.5, 0.2332], ["Ge", 0.7472, 0.75, 0.2332], ["Si", 0.1223, 0.375, 0.1944], ["Ge", 0.3778, 0.125, 0.1944], ["Si", 0.1223, 0.875, 0.1944], ["Ge", 0.3778, 0.625, 0.1944], ["Si", 0.6223, 0.375, 0.1944], ["Ge", 0.8778, 0.125, 0.1944], ["Si", 0.6223, 0.875, 0.1944], ["Ge", 0.8778, 0.625, 0.1944], ["Si", 0.0027, 0.25, 0.1555], ["Ge", 0.2472, 0.0, 0.1555], ["Si", 0.0027, 0.75, 0.1555], ["Ge", 0.2472, 0.5, 0.1555], ["Si", 0.5027, 0.25, 0.1555], ["Ge", 0.7472, 0.0, 0.1555], ["Si", 0.5027, 0.75, 0.1555], ["Ge", 0.7472, 0.5, 0.1555], ["Si", 0.1223, 0.125, 0.1166], ["Ge", 0.3778, 0.375, 0.1166], ["Si", 0.1223, 0.625, 0.1166], ["Ge", 0.3778, 0.875, 0.1166], ["Si", 0.6223, 0.125, 0.1166], ["Ge", 0.8778, 0.375, 0.1166], ["Si", 0.6223, 0.625, 0.1166], ["Ge", 0.8778, 0.875, 0.1166], ["Si", 0.0027, 0.0024, 0.0808], ["Ge", 0.2479, 0.2486, 0.0769], ["Si", 0.0036, 0.5005, 0.0764], ["Ge", 0.2561, 0.7418, 0.0774], ["Si", 0.5032, 0.9996, 0.0757], ["Ge", 0.7474, 0.2491, 0.0756], ["Si", 0.5007, 0.5056, 0.0764], ["Ge", 0.7449, 0.7508, 0.0786], ["Si", 0.1216, 0.3717, 0.0372], ["Ge", 0.3835, 0.1296, 0.0366], ["Si", 0.1313, 0.8832, 0.046], ["Ge", 0.3973, 0.6428, 0.0337], ["Si", 0.6235, 0.3824, 0.0374], ["Ge", 0.8787, 0.1134, 0.0404], ["Si", 0.6174, 0.8641, 0.0375], ["Ge", 0.8827, 0.6381, 0.0403], ["Si", 0.0194, 0.2166, 0.0013], ["Ge", 0.2306, 0.0151, 0.0008], ["Si", 0.0032, 0.7826, 0.0067], ["Ge", 0.2735, 0.4845, 0.9993], ["Si", 0.4825, 0.2794, 0.9986], ["Ge", 0.781, 0.9493, 0.9944], ["Si", 0.6015, 0.7687, 0.9763], ["Ge", 0.7404, 0.5312, 0.0006], ["Ge", 0.7075, 0.3973, 0.7135], ["O", 0.2943, 0.2491, 0.8102], ["O", 0.7624, 0.4935, 0.4682], ["Ge", 0.8922, 0.516, 0.9198], ["Ge", 0.3745, 0.6988, 0.7541], ["Ge", 0.6301, 0.4181, 0.4562], ["O", 0.4491, 0.4492, 0.7972], ["Ge", 0.1406, 0.643, 0.9394], ["Ge", 0.8929, 0.5512, 0.6648], ["O", 0.4833, 0.5731, 0.5471], ["O", 0.3794, 0.9151, 0.8867], ["Ge", 0.6521, 0.1673, 0.7573], ["O", 0.7371, 0.7877, 0.7373], ["O", 0.2178, 0.7449, 0.6535], ["Ge", 0.6662, 0.2973, 0.5841], ["O", 0.2144, 0.2656, 0.6047], ["Ge", 0.0838, 0.5519, 0.5455], ["O", 0.4945, 0.7737, 0.6005], ["Ge", 0.8939, 0.2483, 0.9207], ["O", 0.7757, 0.5795, 0.8944], ["O", 0.7131, 0.7028, 0.506], ["O", 0.866, 0.0948, 0.4376], ["Ge", 0.084, 0.6296, 0.4543], ["Ge", 0.0165, 0.9149, 0.7134], ["O", 0.5173, 0.327, 0.5703], ["Ge", 0.0332, 0.2081, 0.514], ["Ge", 0.2258, 0.327, 0.8475], ["O", 0.5742, 0.843, 0.7978], ["O", 0.6656, 0.9096, 0.5526], ["O", 0.0041, 0.6057, 0.7898], ["O", 0.9435, 0.3812, 0.9002], ["Ge", 0.7629, 0.8105, 0.6892], ["O", 0.5849, 0.4695, 0.6929], ["O", 0.2164, 0.5141, 0.9533], ["O", 0.0482, 0.7727, 0.7326], ["Ge", 0.1845, 0.5995, 0.666], ["O", 0.6596, 0.3335, 0.6319], ["O", 0.066, 0.3509, 0.5374], ["Ge", 0.8227, 0.5336, 0.5763], ["Ge", 0.0747, 0.0954, 0.8716], ["O", 0.443, 0.6583, 0.8414], ["O", 0.1252, 0.1283, 0.9863], ["O", 0.8408, 0.4255, 0.6893], ["O", 0.6273, 0.6252, 0.979], ["O", 0.4079, 0.3245, 0.652], ["O", 0.1805, 0.33, 0.6838], ["Ge", 0.5165, 0.8882, 0.6345], ["O", 0.3746, 0.3812, 0.3937], ["O", 0.36, 0.8835, 0.4006], ["Ge", 0.4449, 0.4999, 0.8438], ["O", 0.55, 0.5111, 0.4242], ["O", 0.4683, 0.0698, 0.531], ["O", 0.2625, 0.1814, 0.4171], ["O", 0.714, 0.7152, 0.4282], ["Ge", 0.6529, 0.14, 0.938], ["O", 0.2201, 0.5045, 0.6281], ["O", 0.0912, 0.9994, 0.4284], ["Ge", 0.2471, 0.8952, 0.9124], ["O", 0.1863, 0.4336, 0.7633], ["Ge", 0.6997, 0.8928, 0.7721], ["O", 0.3203, 0.0347, 0.4761], ["O", 0.1523, 0.1433, 0.541], ["Ge", 0.0932, 0.7318, 0.7783], ["O", 0.5771, 0.4515, 0.8656], ["O", 0.5788, 0.0382, 0.9101], ["O", 0.2405, 0.6856, 0.7832], ["O", 0.9094, 0.517, 0.6171], ["O", 0.6533, 0.0164, 0.7456], ["O", 0.1786, 0.2129, 0.8777], ["Ge", 0.7925, 0.0794, 0.4816], ["O", 0.1011, 0.7132, 0.9813], ["O", 0.0173, 0.0907, 0.8257], ["O", 0.0374, 0.5786, 0.6815], ["O", 0.9376, 0.688, 0.4569], ["O", 0.3274, 0.4298, 0.8679], ["O", 0.6726, 0.2425, 0.7145], ["Ge", 0.5357, 0.414, 0.6499], ["O", 0.0959, 0.2029, 0.4694], ["O", 0.7646, 0.0809, 0.9666], ["O", 0.6775, 0.2894, 0.4314], ["O", 0.4918, 0.5401, 0.6249], ["O", 0.8963, 0.8799, 0.4023], ["O", 0.0741, 0.5116, 0.4208], ["Ge", 0.5198, 0.8933, 0.9074], ["O", 0.7036, 0.6325, 0.5856], ["O", 0.6134, 0.816, 0.8767], ["O", 0.7673, 0.3925, 0.5614], ["O", 0.1413, 0.9607, 0.6868], ["Ge", 0.584, 0.041, 0.5635], ["O", 0.9448, 0.2675, 0.9665], ["O", 0.228, 0.7389, 0.9127], ["O", 0.7711, 0.2028, 0.7878], ["O", 0.8043, 0.9228, 0.4872], ["Ge", 0.2671, 0.8641, 0.6828], ["O", 0.7156, 0.8437, 0.9604], ["O", 0.3773, 0.3197, 0.734], ["O", 0.9191, 0.5785, 0.5404], ["O", 0.2706, 0.9537, 0.9571], ["Ge", 0.5773, 0.7419, 0.8354], ["O", 0.8361, 0.4833, 0.9641], ["Ge", 0.0608, 0.4601, 0.7907], ["Ge", 0.1996, 0.0964, 0.4521], ["Ge", 0.4095, 0.3048, 0.7818], ["Ge", 0.9671, 0.974, 0.7968], ["O", 0.6964, 0.1522, 0.5699], ["Ge", 0.2581, 0.357, 0.6416], ["Ge", 0.5469, 0.631, 0.5893], ["O", 0.7159, 0.44, 0.7606], ["O", 0.5226, 0.1977, 0.7832], ["Ge", 0.8117, 0.3546, 0.7896], ["O", 0.8905, 0.9032, 0.6835], ["O", 0.3181, 0.824, 0.7264], ["Ge", 0.6752, 0.8548, 0.5072], ["O", 0.8162, 0.9288, 0.8033], ["O", 0.5404, 0.8804, 0.4831], ["O", 0.9281, 0.8867, 0.9851], ["O", 0.5117, 0.0498, 0.4294], ["O", 0.1341, 0.5826, 0.4969], ["Ge", 0.7892, 0.6488, 0.4668], ["O", 0.0091, 0.6183, 0.9146], ["O", 0.6424, 0.115, 0.4872], ["Ge", 0.2526, 0.4051, 0.721], ["O", 0.384, 0.9282, 0.6574], ["O", 0.4926, 0.8043, 0.9479], ["O", 0.1018, 0.4149, 0.8355], ["O", 0.8774, 0.3897, 0.3974], ["O", 0.0589, 0.8513, 0.8081], ["O", 0.7369, 0.2476, 0.9138], ["O", 0.6906, 0.6391, 0.8235], ["O", 0.8841, 0.1631, 0.5131], ["O", 0.5331, 0.021, 0.609], ["O", 0.3114, 0.373, 0.533], ["O", 0.791, 0.6694, 0.6692], ["O", 0.184, 0.7302, 0.4323], ["O", 0.9563, 0.3612, 0.7716], ["O", 0.5416, 0.217, 0.9624], ["O", 0.9849, 0.0172, 0.7497], ["Ge", 0.2053, 0.2855, 0.557], ["Ge", 0.4626, 0.4206, 0.5354], ["O", 0.3794, 0.3713, 0.9848], ["Ge", 0.4899, 0.0331, 0.4815], ["O", 0.2831, 0.5512, 0.7026], ["O", 0.6369, 0.8641, 0.6652], ["O", 0.9508, 0.1189, 0.9007], ["Ge", 0.7147, 0.5187, 0.8542], ["O", 0.5286, 0.3858, 0.4919], ["O", 0.8124, 0.4148, 0.8343], ["O", 0.1323, 0.9576, 0.8857]]}, "structure_after_r2scan": {"lattice_angstrom": [[11.106, 0.0, 0.0], [0.0, 11.106, 0.0], [0.0, 0.0, 35.715]], "sites_fractional": [["Si", 0.9419, 0.0116, 0.414], ["Ge", 0.2749, 0.2697, 0.3771], ["Si", 0.9884, 0.4773, 0.3864], ["Ge", 0.2454, 0.7804, 0.3917], ["Si", 0.4646, 0.984, 0.3933], ["Ge", 0.7613, 0.2884, 0.3891], ["Si", 0.4736, 0.4712, 0.3886], ["Ge", 0.7727, 0.7794, 0.3879], ["Si", 0.1198, 0.3764, 0.3463], ["Ge", 0.3934, 0.1218, 0.3459], ["Si", 0.1182, 0.8841, 0.3477], ["Ge", 0.3727, 0.6308, 0.3538], ["Si", 0.6173, 0.3829, 0.3467], ["Ge", 0.8864, 0.1244, 0.3546], ["Si", 0.6155, 0.883, 0.3544], ["Ge", 0.8849, 0.6306, 0.3513], ["Si", 0.0014, 0.2461, 0.3109], ["Ge", 0.2484, 0.004, 0.3108], ["Si", 0.0047, 0.7521, 0.3108], ["Ge", 0.2488, 0.5064, 0.3114], ["Si", 0.5091, 0.2511, 0.3085], ["Ge", 0.7467, 0.0039, 0.3142], ["Si", 0.5033, 0.7516, 0.3136], ["Ge", 0.751, 0.5079, 0.3115], ["Si", 0.1223, 0.125, 0.2721], ["Ge", 0.3778, 0.375, 0.2721], ["Si", 0.1223, 0.625, 0.2721], ["Ge", 0.3778, 0.875, 0.2721], ["Si", 0.6223, 0.125, 0.2721], ["Ge", 0.8778, 0.375, 0.2721], ["Si", 0.6223, 0.625, 0.2721], ["Ge", 0.8778, 0.875, 0.2721], ["Si", 0.0027, 0.0, 0.2332], ["Ge", 0.2472, 0.25, 0.2332], ["Si", 0.0027, 0.5, 0.2332], ["Ge", 0.2472, 0.75, 0.2332], ["Si", 0.5027, 0.0, 0.2332], ["Ge", 0.7472, 0.25, 0.2332], ["Si", 0.5027, 0.5, 0.2332], ["Ge", 0.7472, 0.75, 0.2332], ["Si", 0.1223, 0.375, 0.1944], ["Ge", 0.3778, 0.125, 0.1944], ["Si", 0.1223, 0.875, 0.1944], ["Ge", 0.3778, 0.625, 0.1944], ["Si", 0.6223, 0.375, 0.1944], ["Ge", 0.8778, 0.125, 0.1944], ["Si", 0.6223, 0.875, 0.1944], ["Ge", 0.8778, 0.625, 0.1944], ["Si", 0.0027, 0.25, 0.1555], ["Ge", 0.2472, 0.0, 0.1555], ["Si", 0.0027, 0.75, 0.1555], ["Ge", 0.2472, 0.5, 0.1555], ["Si", 0.5027, 0.25, 0.1555], ["Ge", 0.7472, 0.0, 0.1555], ["Si", 0.5027, 0.75, 0.1555], ["Ge", 0.7472, 0.5, 0.1555], ["Si", 0.1223, 0.125, 0.1166], ["Ge", 0.3778, 0.375, 0.1166], ["Si", 0.1223, 0.625, 0.1166], ["Ge", 0.3778, 0.875, 0.1166], ["Si", 0.6223, 0.125, 0.1166], ["Ge", 0.8778, 0.375, 0.1166], ["Si", 0.6223, 0.625, 0.1166], ["Ge", 0.8778, 0.875, 0.1166], ["Si", 0.0019, 0.0029, 0.0809], ["Ge", 0.2464, 0.2516, 0.0771], ["Si", 0.0006, 0.5071, 0.0756], ["Ge", 0.2508, 0.7463, 0.0798], ["Si", 0.4969, 0.9977, 0.076], ["Ge", 0.7466, 0.2498, 0.0755], ["Si", 0.5065, 0.4998, 0.0781], ["Ge", 0.7358, 0.7535, 0.0772], ["Si", 0.1283, 0.383, 0.0365], ["Ge", 0.3859, 0.1348, 0.0375], ["Si", 0.1345, 0.8879, 0.0466], ["Ge", 0.4007, 0.6474, 0.0411], ["Si", 0.6306, 0.3862, 0.0363], ["Ge", 0.8858, 0.1204, 0.0393], ["Si", 0.5564, 0.8212, 0.0418], ["Ge", 0.8826, 0.6504, 0.038], ["Si", 0.028, 0.2286, 0.0], ["Ge", 0.2336, 0.0218, 0.0032], ["Si", 0.0173, 0.7875, 0.0054], ["Ge", 0.289, 0.4893, 0.9982], ["Si", 0.4928, 0.2773, 0.9998], ["Ge", 0.8329, 0.9751, 0.989], ["Si", 0.6144, 0.7877, 0.9804], ["Ge", 0.7408, 0.542, 0.9993], ["Ge", 0.7011, 0.3889, 0.7123], ["O", 0.2814, 0.242, 0.8049], ["O", 0.7591, 0.4994, 0.4699], ["Ge", 0.8935, 0.5248, 0.9187], ["Ge", 0.3492, 0.6658, 0.7458], ["Ge", 0.6308, 0.4197, 0.4567], ["O", 0.471, 0.4136, 0.7998], ["Ge", 0.1492, 0.6442, 0.9404], ["Ge", 0.8785, 0.5371, 0.6592], ["O", 0.4627, 0.5698, 0.5455], ["O", 0.3727, 0.9355, 0.8895], ["Ge", 0.6341, 0.1508, 0.7532], ["O", 0.722, 0.7694, 0.7319], ["O", 0.2096, 0.7289, 0.6469], ["Ge", 0.6538, 0.2995, 0.5803], ["O", 0.2243, 0.247, 0.598], ["Ge", 0.0716, 0.5601, 0.544], ["O", 0.4754, 0.772, 0.5963], ["Ge", 0.8942, 0.2577, 0.9184], ["O", 0.782, 0.5899, 0.8915], ["O", 0.7042, 0.7113, 0.5057], ["O", 0.8463, 0.0991, 0.4355], ["Ge", 0.0777, 0.6376, 0.4543], ["Ge", 0.0006, 0.8969, 0.7088], ["O", 0.5018, 0.3304, 0.5701], ["Ge", 0.0181, 0.2208, 0.509], ["Ge", 0.2147, 0.3203, 0.842], ["O", 0.5606, 0.8321, 0.7919], ["O", 0.6484, 0.9111, 0.5524], ["O", 0.9762, 0.5736, 0.7792], ["O", 0.9473, 0.3914, 0.899], ["Ge", 0.7484, 0.797, 0.6839], ["O", 0.58, 0.4625, 0.6914], ["O", 0.2349, 0.5186, 0.9517], ["O", 0.0217, 0.75, 0.726], ["Ge", 0.173, 0.5831, 0.6583], ["O", 0.6589, 0.3449, 0.6276], ["O", 0.0573, 0.3536, 0.5364], ["Ge", 0.8054, 0.5312, 0.5711], ["Ge", 0.0633, 0.0873, 0.8685], ["O", 0.4266, 0.6455, 0.8336], ["O", 0.1306, 0.1341, 0.9872], ["O", 0.8357, 0.4195, 0.689], ["O", 0.6296, 0.6416, 0.9787], ["O", 0.4101, 0.3201, 0.6491], ["O", 0.1816, 0.3057, 0.6762], ["Ge", 0.5009, 0.8823, 0.6309], ["O", 0.3702, 0.3762, 0.4009], ["O", 0.3593, 0.8875, 0.403], ["Ge", 0.4388, 0.4884, 0.8421], ["O", 0.5486, 0.5121, 0.4252], ["O", 0.4519, 0.075, 0.5307], ["O", 0.2286, 0.1546, 0.4069], ["O", 0.7078, 0.72, 0.4289], ["Ge", 0.6603, 0.1445, 0.9345], ["O", 0.2163, 0.4862, 0.6219], ["O", 0.0702, 0.9988, 0.4357], ["Ge", 0.2433, 0.9039, 0.9154], ["O", 0.141, 0.3819, 0.7518], ["Ge", 0.6903, 0.8749, 0.7669], ["O", 0.31, 0.0563, 0.4751], ["O", 0.1338, 0.1422, 0.5343], ["Ge", 0.0707, 0.6981, 0.77], ["O", 0.5627, 0.4709, 0.872], ["O", 0.5891, 0.0508, 0.9028], ["O", 0.2149, 0.6395, 0.7742], ["O", 0.8881, 0.4991, 0.612], ["O", 0.6555, 0.0023, 0.7407], ["O", 0.167, 0.2057, 0.872], ["Ge", 0.7744, 0.0904, 0.4798], ["O", 0.1128, 0.6993, 0.985], ["O", 0.0119, 0.0545, 0.8235], ["O", 0.0262, 0.5637, 0.6731], ["O", 0.9322, 0.6966, 0.4582], ["O", 0.3171, 0.4183, 0.8641], ["O", 0.6713, 0.2332, 0.713], ["Ge", 0.5328, 0.4172, 0.6471], ["O", 0.0879, 0.224, 0.4651], ["O", 0.7869, 0.0721, 0.9529], ["O", 0.6828, 0.2906, 0.4332], ["O", 0.4832, 0.5479, 0.6255], ["O", 0.8905, 0.8818, 0.402], ["O", 0.0724, 0.5216, 0.4205], ["Ge", 0.5205, 0.9088, 0.9033], ["O", 0.6877, 0.6295, 0.5828], ["O", 0.5893, 0.814, 0.8714], ["O", 0.7469, 0.3939, 0.5543], ["O", 0.1255, 0.941, 0.6822], ["Ge", 0.5669, 0.0426, 0.5627], ["O", 0.9539, 0.2688, 0.9637], ["O", 0.2326, 0.7468, 0.9149], ["O", 0.7231, 0.1936, 0.7916], ["O", 0.7898, 0.9353, 0.4877], ["Ge", 0.2515, 0.8454, 0.6781], ["O", 0.7471, 0.8457, 0.9799], ["O", 0.3724, 0.3353, 0.7315], ["O", 0.9064, 0.5819, 0.5375], ["O", 0.2743, 0.9507, 0.9609], ["Ge", 0.5586, 0.7344, 0.8301], ["O", 0.8311, 0.4873, 0.962], ["Ge", 0.0365, 0.4301, 0.7841], ["Ge", 0.1846, 0.105, 0.4506], ["Ge", 0.4014, 0.2909, 0.7775], ["Ge", 0.9596, 0.9419, 0.7935], ["O", 0.6816, 0.1509, 0.5704], ["Ge", 0.2616, 0.3401, 0.635], ["Ge", 0.531, 0.6294, 0.5864], ["O", 0.7058, 0.4327, 0.7594], ["O", 0.4882, 0.1631, 0.7708], ["Ge", 0.7803, 0.3397, 0.7917], ["O", 0.8726, 0.8946, 0.68], ["O", 0.2858, 0.7965, 0.7227], ["Ge", 0.6616, 0.8621, 0.5063], ["O", 0.8065, 0.9032, 0.7992], ["O", 0.5262, 0.8896, 0.4826], ["O", 0.9686, 0.8946, 0.9776], ["O", 0.5033, 0.0604, 0.4294], ["O", 0.1271, 0.5859, 0.4967], ["Ge", 0.7836, 0.6551, 0.4673], ["O", 0.0123, 0.6261, 0.9178], ["O", 0.6256, 0.1251, 0.4883], ["Ge", 0.2359, 0.3873, 0.7146], ["O", 0.3746, 0.9153, 0.6581], ["O", 0.5289, 0.841, 0.9477], ["O", 0.0976, 0.4146, 0.8288], ["O", 0.8777, 0.3941, 0.4001], ["O", 0.0464, 0.8138, 0.8026], ["O", 0.7351, 0.2688, 0.9158], ["O", 0.6785, 0.6351, 0.8226], ["O", 0.8683, 0.1796, 0.5091], ["O", 0.513, 0.02, 0.6081], ["O", 0.3026, 0.3656, 0.5272], ["O", 0.7799, 0.6577, 0.6638], ["O", 0.1824, 0.7396, 0.4352], ["O", 0.9281, 0.3199, 0.7779], ["O", 0.5553, 0.1933, 0.9677], ["O", 0.979, 0.9937, 0.7473], ["Ge", 0.1972, 0.2783, 0.5513], ["Ge", 0.4511, 0.4173, 0.5327], ["O", 0.395, 0.3741, 0.9845], ["Ge", 0.4773, 0.0433, 0.4806], ["O", 0.2594, 0.5369, 0.6981], ["O", 0.6228, 0.8519, 0.6605], ["O", 0.935, 0.1323, 0.8928], ["Ge", 0.7029, 0.5214, 0.8556], ["O", 0.5279, 0.383, 0.4915], ["O", 0.782, 0.4022, 0.8362], ["O", 0.119, 0.9616, 0.892]]}, "definitions": "The barrier for holes is the channel's valence edge less the insulator's, and that for electrons is the insulator's conduction edge less the channel's. By our own rule, the glass's valence edge passes over one filled level for every 20 anions, which in oxides usually puts it 0.2 to 0.7 eV under the highest, and with nitrogen can put it further. Its conduction edge passes over up to as many empty levels that are spread over fewer than ten atoms.", "notes_on_the_results": {"why_null": "Most of this design's stacks have no gap, so charge can cross their interfaces and pin the line-up. The mean barriers are left null, as are those of each stack with no gap."}, "run_times": ["r²SCAN and HSE06 on the channel's crystal in our DFT code (8 atoms): 40 s on 16 vCPUs (AMD EPYC).", "melt, quench and vibrations of the glass with PET-MAD, 6 runs (114 atoms): 2,234 to 2,953 s each on 4 vCPUs (AMD EPYC).", "r²SCAN relaxation of the glass in our DFT code, 6 runs (114 atoms): 148 to 634 s each on 16 vCPUs (AMD EPYC, Intel Xeon).", "levels of the glass in our DFT code, once with HSE06 and twice with dielectric-dependent PBE0, 6 runs (114 atoms): 408 to 4,064 s each on 16 vCPUs (AMD EPYC, Intel Xeon).", "melt and quench of the insulator on the channel with PET-MAD, 10 runs (236 atoms): 1,265 to 1,844 s each on 16 vCPUs (AMD EPYC).", "r²SCAN relaxation of the stack in our DFT code, 10 runs (236 atoms): 173 to 905 s each on 16 vCPUs (AMD EPYC, Intel Xeon)."]}